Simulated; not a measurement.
{"formula": "NbV6W5", "space_group": "Immm", "property": "Bader charges", "method": {"name": "r²SCAN, with Bader's analysis of the density", "program": "our DFT code", "known_error": "In our tests on over 100 crystals, our DFT code's and VASP's mean charges of an element differed by 0.01 e in the median, and by about 0.3 e at most, in perchlorates, where our DFT code's match a calculation with all the electrons."}, "notes": ["Sites are numbered by element in the order of the structure's list, and are given only where an element's atoms differ by 0.05 e or more.", "A Bader charge is not an oxidation state: in a salt it's usually smaller, and in an alloy it also counts how the atoms share the space.", "Our own script averages the atoms' charges, and gives any maximum of the density on a bond between two like atoms of a non-metal or metalloid to those atoms.", "Electrons between the atoms, as in an electride, count as an atom's unless the density has a maximum there.", "The values leave out spin–orbit coupling."], "structure": {"cell": {"a": 4.352, "b": 6.159, "c": 13.076}, "sites": [["Nb", "2a", 0, 0, 0], ["V", "4h", 0, 0.2462, 0.5], ["V", "8l", 0, 0.2518, 0.1683], ["W", "2d", 0.5, 0, 0.5], ["W", "4i", 0, 0, 0.3332], ["W", "4j", 0.5, 0, 0.1672]], "relaxed_in": "r²SCAN", "starting_structure": "a calculated one from the Alexandria database"}, "values": {"mean_charges_e": {"Nb": 0.26, "V": 0.66, "W": -0.84}, "charges_of_unlike_sites_e": {"V1": 0.62, "V2": 0.68, "W1": -0.91, "W2": -0.73, "W3": -0.93}, "mean_basin_volumes_Å3": {"Nb": 15.7, "V": 10.5, "W": 19.3}}, "ground_state": {"method": "r²SCAN", "program": "our DFT code", "energy_above_hull_meV_per_atom": 38, "magnetic_order": "none"}, "run_times": {"this_property": ["Our DFT code, r²SCAN single point with Bader charges (12 atoms, 480 k-points): 47 s on 4 vCPUs (AMD EPYC)."]}}